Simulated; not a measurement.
{"formula": "Ba2Pt3CuSn4", "space_group": "P-4m2", "property": "orbital make-up of the electronic states", "method": {"name": "r²SCAN, with Löwdin's projections of the states", "program": "our DFT code", "known_error": "In our tests on 61 crystals, our DFT code and VASP agreed within 0.05 eV on a centre and 1 point on a share nine times in ten, but another choice of orbitals often changes a share by 10 to 60% of itself, and typically moves a centre by 0.1 eV, or by 0.3 for an early metal's d and 0.7 for a metal's p."}, "notes": ["Our DFT code projects the states on free atoms' orbitals, made orthogonal by Löwdin's method, and our own script averages over energy, so counts and shares are approximate.", "A shell's centre is the mean energy of the middle 80% of its filled states, over all its element's atoms, and its marks are the means around their 10% and 90% points. Its count includes its share of the bonds, so a formally empty shell has one too.", "Energies are from the Fermi level, and states are counted down to −12 eV, or −17 for Ba 5p, Sn 5s and Sn 5p. A shell may have gaps between its marks, so its centre is a mean and needn't be a level. Weight in a distant band can pull a mark far out, and the centre too.", "Densities of states are of both spins, and are converged to about 5%, except beside narrow peaks and in dips. Those at the Fermi level are averaged over about 0.1 eV, so beside a steep edge they take in its tail.", "The rest of the states lies in shells that aren't named, such as most elements' outer s, or in no orbital, as between the atoms. Most metals' empty p shells aren't projected on, so their neighbours' counts and shares take in part of that weight.", "The empty d shell of Ba is projected on for the shares, and not for the counts.", "The d shell of Ba is wide enough to take in part of the neighbours' states, so its weight at the Fermi level can be too high.", "These states are calculated without spin–orbit coupling, which would split Ba 5p, Pt 5d and Sn 5p."], "structure": {"cell": {"a": 4.763, "c": 10.625}, "sites": [["Ba", "2g", 0, 0.5, 0.2445], ["Pt", "1a", 0, 0, 0], ["Pt", "2g", 0, 0.5, 0.6245], ["Cu", "1b", 0.5, 0.5, 0], ["Sn", "1c", 0.5, 0.5, 0.5], ["Sn", "1d", 0, 0, 0.5], ["Sn", "2g", 0, 0.5, 0.8808]], "relaxed_in": "r²SCAN", "starting_structure": "a calculated one from the Alexandria database"}, "values": {"filled_shells": {"Ba 5p": {"electrons_per_atom": 6.0, "centre_eV": -13.38, "lower_mark_eV": -13.5, "upper_mark_eV": -12.5}, "Pt 5d": {"electrons_per_atom": 9.1, "centre_eV": -3.29, "lower_mark_eV": -4.6, "upper_mark_eV": -1.8}, "Cu 3d": {"electrons_per_atom": 9.8, "centre_eV": -2.96, "lower_mark_eV": -3.6, "upper_mark_eV": -2.4}, "Sn 5s": {"electrons_per_atom": 1.6, "centre_eV": -7.48, "lower_mark_eV": -9.3, "upper_mark_eV": -2.1}, "Sn 5p": {"electrons_per_atom": 3.0, "centre_eV": -2.92, "lower_mark_eV": -6.2, "upper_mark_eV": -0.4}}, "states_at_the_fermi_level_per_eV_per_atom": 0.47, "mean_states_per_eV_per_atom_in_ranges_from_the_fermi_level": {"−1.5 to 0 eV": 0.53, "−0.3 to 0 eV": 0.5, "0 to 0.3 eV": 0.46, "0 to 1.5 eV": 0.4}, "shares_at_the_fermi_level_percent": {"Sn 5p": 46, "Ba 5d": 22, "Pt 5d": 17, "Sn 5s": 4, "Cu 3d": 3, "the rest": 9}, "states_at_the_fermi_level_per_eV_per_atom_of_its_element": {"Ba 5d": 0.52, "Pt 5d": 0.26, "Cu 3d": 0.13, "Sn 5s": 0.044, "Sn 5p": 0.54}}, "ground_state": {"method": "r²SCAN", "program": "our DFT code", "energy_above_hull_meV_per_atom": 19, "magnetic_order": "none"}, "notes_on_the_results": {"notes": ["Within 1.5 eV of the Fermi level the density of states, per eV and atom and averaged over about 0.1 eV, is highest (0.58) at −1.10 eV. Within 1.5 eV of the Fermi level it is lowest (0.24) at the upper end of that range."]}, "run_times": {"this_property": ["Our DFT code, r²SCAN single point with density of states, 2 runs (10 atoms, 256 k-points, 1,372-point k-mesh for the density of states): 35 to 44 s each on 16 vCPUs (AMD EPYC).", "Of these, the runs added for the analysis of the shells (methods run: r²SCAN) used 12 vCPU-minutes.", "Of these, the runs added for the analysis of the Fermi level (methods run: r²SCAN) used 9.3 vCPU-minutes.", "A calculation may also rest on runs that weren't added for it."]}}